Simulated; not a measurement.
{"formula": "AcSF", "space_group": "P4/nmm", "property": "point defect", "of": {"defect": "Cl on S's site"}, "method": {"name": "r²SCAN supercell at one k-point, searched from several starting structures in PBEsol, corrected for its size, and set against HSE06's band edges", "program": "VASP 6.6.1, with our DFT code for the band edges and the permittivity, and pydefect 0.10.1 for the correction", "known_error": "Twenty donors' levels were 0.15 eV from measured ones on average, but the seven deeper than 0.1 eV were 0.4 off and the worst 1.4; formation energies were 0.5 eV off for Schottky and Frenkel pairs, nearly all in halides, and a like calculation of neutral oxygen vacancies was 0.8 eV off."}, "notes": ["Charges from +1 to −1 were calculated, in a supercell of 48 atoms whose images lie 11.0 Å apart. There, at one mean-value k-point, away from Γ, VASP relaxed ten defect structures with PBEsol, and then, with r²SCAN, the best at each charge that the defect held. A relaxation stops, often at its first step in the second functional, once it is predicted to gain under 4 meV more in the first or 8 meV in the second, and that gain is counted. One that runs out of steps may have up to 50 meV left. The size correction (after Kumagai and Oba) uses a static permittivity of 15.4 to 15.9 by axis.", "Cl₂ and F₂ are taken as no richer than at 1000 K and 1 bar, and all else is at 0 K.", "The remaining notes are on the crystal's structure and ground state.", "The gap in r²SCAN is typically 20 to 30% too narrow, by our tests."], "caution": "Some of these results are doubtful; see the notes after them.", "values": {"host_band_gap_eV": 2.92, "stable_charges": [1, 0], "transition_levels": [{"charges": "+1/0", "above_valence_band_eV": 2.89, "below_conduction_band_eV": 0.02, "kind": "shallow donor"}], "formation_energy_with_fermi_level_at_valence_band_top_eV": {"+1": -3.23, "0": -0.34}, "formation_energy_with_fermi_level_in_mid_gap_eV": -1.77, "growth_for_these_energies": {"favours_the_defect": "most", "chemical_potentials_from_elements_at_0_K_eV": {"Cl": -3.67, "S": -4.04}, "in_equilibrium_with": ["solid Ac₂SF₄ from Alexandria", "solid AcCl₃ from the Materials Project", "solid AcS (structure by analogy)"]}}, "structure": {"origin_choice": 2, "cell": {"a": 4.218, "c": 7.1}, "sites": [["Ac", "2c", 0.25, 0.25, 0.2299], ["S", "2c", 0.25, 0.25, 0.6566], ["F", "2a", 0.75, 0.25, 0]], "relaxed_in": "r²SCAN", "starting_structure": "a guess, made by putting other elements into another crystal's structure, and relaxing or resizing it with learned potentials"}, "ground_state": {"method": "r²SCAN", "program": "our DFT code", "energy_above_hull_meV_per_atom": 0, "magnetic_order": "none"}, "notes_on_the_results": {"notes": ["Its formation energy is below zero at every Fermi level, so either the crystal takes up this defect in bulk, or a competing phase that would limit it isn't listed.", "Aligned by the mean electrostatic potential, HSE06's valence-band top lies 0.46 eV below r²SCAN's, and its conduction-band bottom 0.05 eV above r²SCAN's, whose gap is 2.41 eV with the supercell's settings. These values leave out spin–orbit coupling, which narrows the ground state's gap by 0.07 eV. Unless it is said below, a deep level stays put while those edges move, so its depth changes by that edge's shift.", "The level (+1/0) is shallow: no deeper state of its electron was found by a search that began in PBEsol, and a hydrogen-like model with a calculated band mass of 0.43 free-electron masses binds it by roughly 0.024 eV.", "At a charge of +1, it has 5 Ac at 3.12 to 3.18 Å, 4 F at 3.17 Å and 4 S at 3.65 Å, where S had 5 Ac at 3.03 to 3.09 Å, 4 F at 3.22 Å and 4 S at 3.72 Å.", "At a charge of −1 the extra electrons spread widely from each of the search's usual starting structures that settled in PBEsol, whose conduction band lies too low. So four distorted starting structures were relaxed again at a k-point where that band lies 0.68 eV higher. None gave a settled structure with those electrons localised in the gap. A DX centre isn't ruled out.", "Only the nearest neighbours are listed, so longer bonds may be left out. HSE06 often makes so wide a gap too narrow, by a few tenths of an eV or, in the widest, by over 2 eV, so levels may lie further from one edge or both than is given, and one just inside the true gap may be missed. The edges' error also passes into the formation energies of charged states, and of those with a shallow or localised carrier."]}, "run_times": {"this_property": ["Our DFT code, r²SCAN single point (6 atoms, 64 k-points): 4 s on 4 vCPUs (Intel Xeon).", "Our DFT code, HSE06 single point with band energies (6 atoms, 64 k-points, bands at 1 k-point): 24 s on 16 vCPUs (AMD EPYC).", "Our DFT code, r²SCAN single point with band energies (6 atoms, 144 k-points, bands at 4 k-points): 7 s on 4 vCPUs (Intel Xeon).", "Our DFT code, r²SCAN DFPT Γ-point phonons, permittivity and Born charges with their ground state (6 atoms, 128 k-points, 128-point k-mesh for the field's response in a reduced basis, 864-point k-mesh for the sum of the electric susceptibility): 65 s on 16 vCPUs (Intel Xeon).", "pydefect, finite-size charge corrections, 9 runs: 2 to 3 s each on 4 vCPUs (AMD EPYC), summing to 20 s.", "Its runs, timed or not, include those on the perfect crystal, and any on an element, but not those behind its hull of competing phases."]}}